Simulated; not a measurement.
{"formula": "Rb2ScInO4", "space_group": "P-3m1", "property": "orbital make-up of the electronic states", "method": {"name": "r²SCAN, with Löwdin's projections of the states", "program": "our DFT code", "known_error": "In our tests on 61 crystals, our DFT code and VASP agreed within 0.05 eV on a centre and 1 point on a share nine times in ten, but another choice of orbitals often changes a share by 10 to 60% of itself, and typically moves a centre by 0.1 eV, or by 0.3 for an early metal's d and 0.7 for a metal's p."}, "notes": ["Our DFT code projects the states on free atoms' orbitals, made orthogonal by Löwdin's method, and our own script averages over energy, so counts and shares are approximate.", "A shell's centre is the mean energy of the middle 80% of its filled states, over all its element's atoms, and its marks are the means around their 10% and 90% points. Its count includes its share of the bonds, so a formally empty shell has one too.", "What a shell has below the lowest energy that is counted, as in the 2s bands of N, O and F, is left out, so its count can be short.", "Energies are from the valence-band top, and states are counted down to −12 eV, or −17 for Rb 4p and In 5s. A shell may have gaps between its marks, so its centre is a mean and needn't be a level. Weight in a distant band can pull a mark far out, and the centre too.", "The shares of the highest filled and the lowest empty state are means over any states that are degenerate with them. Those within 0.3 eV can differ, since a flatter band nearby can outweigh that state.", "The d shell of Sc is wide enough to take in part of the neighbours' states, so its weight in the filled states can be too high.", "These states are calculated without spin–orbit coupling, which would split In 5p and Rb 4p.", "The remaining notes are on the crystal's structure and ground state.", "The gap in r²SCAN is typically 20 to 30% too narrow, by our tests."], "caution": "Some of these results are doubtful; see the notes after them.", "values": {"filled_shells": {"Rb 4p": {"electrons_per_atom": 5.9, "centre_eV": -10.07, "lower_mark_eV": -11.2, "upper_mark_eV": -9.5}, "Sc 3d": {"electrons_per_atom": 1.2, "centre_eV": -1.73, "lower_mark_eV": -2.5, "upper_mark_eV": -0.9}, "In 5s": {"electrons_per_atom": 0.6, "centre_eV": -4.11, "lower_mark_eV": -4.3, "upper_mark_eV": -3.4}, "In 5p": {"electrons_per_atom": 0.8, "centre_eV": -2.37, "lower_mark_eV": -4.4, "upper_mark_eV": -1.2}, "O 2p": {"electrons_per_atom": 5.1, "centre_eV": -1.32, "lower_mark_eV": -3.1, "upper_mark_eV": -0.3}}, "shares_within_0.3_eV_of_the_valence_band_top_percent": {"O 2p": 95, "Sc 3d": 1, "the rest": 5}, "shares_within_0.3_eV_of_the_conduction_band_bottom_percent": {"In 5s": 27, "O 2p": 20, "In 5p": 1, "the rest": 52}, "shares_of_the_highest_filled_state_percent": {"O 2p": 98, "the rest": 2}, "shares_of_the_lowest_empty_state_percent": {"In 5s": 25, "O 2p": 16, "the rest": 59}}, "structure": {"cell": {"a": 3.295, "c": 12.802}, "sites": [["Rb", "2d", "1/3", "2/3", 0.2485], ["Sc", "1a", 0, 0, 0], ["In", "1b", 0, 0, 0.5], ["O", "2d", "1/3", "2/3", 0.5889], ["O", "2d", "1/3", "2/3", 0.9171]], "relaxed_in": "r²SCAN", "starting_structure": "a calculated one from the Open Quantum Materials Database"}, "ground_state": {"method": "r²SCAN", "program": "our DFT code", "energy_above_hull_meV_per_atom": 4, "magnetic_order": "none"}, "notes_on_the_results": {"notes": ["The highest energy at which Rb 4p holds most of the states is −9.12 eV, and the next band begins 4.75 eV above that.", "The rest of the states lies in shells that aren't named, such as most elements' outer s, or in no orbital, as between the atoms. At the conduction-band bottom it is so large that the named shells are a poor description. Most metals' empty p shells aren't projected on, so their neighbours' counts and shares take in part of that weight."]}, "run_times": {"this_property": ["Our DFT code, r²SCAN single point with density of states (8 atoms, 243 k-points, 1,805-point k-mesh for the density of states): 12 s on 16 vCPUs (Intel Xeon)."]}}